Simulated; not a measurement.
{"formula": "Ba3NiTa2O9", "space_group": "P-3m1", "property": "altermagnetism and spin splitting", "method": {"name": "r²SCAN+U (U = 2.4 eV on Ni)", "program": "dft", "known_error": "Its classing of a given order agreed with a second analysis for all 137 antiferromagnets in our tests, so it is as sure as the calculated order and structure."}, "notes": ["These values belong to the calculated collinear order, which may well not be the real one, and another order would have others.", "The values leave out spin–orbit coupling.", "The remaining notes are on the crystal's structure and ground state.", "In our tests on oxides of divalent Mn or Ni, the gap in r²SCAN with a U was mostly too narrow, by up to 1.8 eV.", "With spin–orbit coupling a gap in r²SCAN+U is usually too narrow, so it needn't be nearer the real one than the gap without.", "r²SCAN+U can choose the wrong magnetic order, or give one to a crystal that really has none."], "structure": {"cell": {"a": 5.764, "c": 7.09}, "sites": [["Ba", "1a", 0, 0, 0], ["Ba", "2d", "1/3", "2/3", 0.3387], ["Ni", "1b", 0, 0, 0.5], ["Ta", "2d", "1/3", "2/3", 0.8233], ["O", "3e", 0.5, 0, 0], ["O", "6i", 0.1715, 0.8285, 0.6751]], "relaxed_in": "r²SCAN+U (U = 2.4 eV on Ni)", "starting_structure": "a measured one from the Crystallography Open Database"}, "values": {"is_altermagnet": false, "largest_spin_moment_within_a_sphere_μB": 1.74}, "ground_state": {"method": "r²SCAN+U", "program": "dft", "energy_above_hull_meV_per_atom": 0, "magnetic_order": "antiferromagnetic"}, "notes_on_the_results": {"notes": ["In the calculated order, spins are opposed in 2/3 of the Ni–Ni pairs at 5.76 Å and in all at 7.09 Å. The real crystal's pattern can be another.", "It isn't an altermagnet, since a translation takes one spin's atoms to the other's, which makes the two spins' bands the same at every k-point. None of the orders that were searched is one."]}}